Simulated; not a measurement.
{"formula": "HfTiBi", "space_group": "Pnma", "property": "relaxed structure and formation energy", "method": {"name": "r²SCAN", "program": "dft", "known_error": "On compounds other than oxides and halides in our tests, it missed measured formation enthalpies by 0.06 eV per atom and volumes by 1.6% on average. Its competing phases and elements may have used any of our builds. Put on one zero, their energies agreed within 0.13 meV per atom in nine of ten, but about one magnetic run in fifty ended in another state."}, "notes": ["DFT took every step of the relaxation. No distortion of lower symmetry was looked for, except any that an order of spins or orbitals brings, so the crystal may be unstable against one.", "The values with spin–orbit coupling rest on a further run, with no atom moved and the spins started along c. All the others leave it out. In our tests on four compounds of Pb, formation energies lay 0.12 eV per atom below measured enthalpies on average without the coupling, and 0.03 below with it.", "The hull is built from a list of measured and predicted phases of these elements, in the same method. Most of those were relaxed by a learned potential and then loosely by DFT, which in a few left the potential's cell as it was.", "In our tests the cohesive energies of 22 transition metals missed by 0.4 eV per atom on average, and a compound carries its elements' errors in proportion.", "Without spin–orbit coupling, which lowers free atoms of Tl, Pb, Bi and Po, the cohesive energy is too high.", "The states at the Fermi level are averaged over about 0.1 eV.", "The formation energy is relative to hcp Hf, ω-Ti (lower in r²SCAN than its usual form) and rhombohedral Bi.", "Our list of phases has no other structure of this formula, so none was compared."], "caution": "Some of these results are doubtful; see the notes after them.", "values": {"formation_energy_eV_per_atom": -0.202, "energy_above_hull_meV_per_atom": 28, "cohesive_energy_eV_per_atom": 4.64, "band_gap_eV": 0.0, "states_at_fermi_level_per_eV_per_atom": 0.54, "unenhanced_sommerfeld_coefficient_mJ_per_K2_per_mol_of_atoms": 1.27, "density_g_per_cm3": 11.21, "volume_Å3_per_atom": 21.5, "magnetic_order": "antiferromagnetic", "kind_of_order_is_decided_in_this_method": true, "net_moment_μB_per_formula_unit": 0.0, "formation_energy_with_spin_orbit_eV_per_atom": -0.17, "band_gap_with_spin_orbit_eV": 0.0, "states_at_fermi_level_with_spin_orbit_per_eV_per_atom": 0.53, "dimensions_of_bonding": 3, "is_polar": false, "nearest_neighbours_Å": {"Ti–Bi": 2.83, "Hf–Bi": 2.99}, "neighbours": {"Hf": "5 Bi (2 at 2.99, 2 at 3.01 and 1 at 3.10 Å), 3 Ti (2 at 3.09 and 1 at 3.56 Å) and 2 Hf at 3.36 Å", "Ti": "4 Bi (2 at 2.83, 1 at 2.84 and 1 at 2.88 Å), 2 Ti at 2.90 Å and 3 Hf (2 at 3.09 and 1 at 3.56 Å)", "Bi": "4 Ti (2 at 2.83, 1 at 2.84 and 1 at 2.88 Å) and 5 Hf (2 at 2.99, 2 at 3.01 and 1 at 3.10 Å)"}, "shortest_distances_of_other_pairs_Å": {"Bi–Bi": 3.87}, "lowest_mixture_of_other_formulas": [{"formula": "Hf2Bi", "space_group": "C2/m", "share_of_atoms": 0.5, "formation_energy_eV_per_atom": -0.212, "structure_is_from": "the Materials Project"}, {"formula": "Ti2Bi", "space_group": "I4/mmm", "share_of_atoms": 0.5, "formation_energy_eV_per_atom": -0.248, "structure_is_from": "the Materials Project"}], "energy_above_that_mixture_meV_per_atom": 28}, "structure": {"cell": {"a": 7.265, "b": 3.87, "c": 9.176}, "sites": [["Hf", "4c", 0.0552, 0.25, 0.1429], ["Ti", "4c", 0.1328, 0.25, 0.5527], ["Bi", "4c", 0.2577, 0.25, 0.8456]], "relaxed_in": "r²SCAN", "before_relaxation": {"source": "a calculated one from the Alexandria database", "space_group": "Pnma", "cell": {"a": 7.324, "b": 3.863, "c": 9.201}, "sites": [["Hf", "4c", 0.0557, 0.25, 0.1427], ["Ti", "4c", 0.1305, 0.25, 0.5527], ["Bi", "4c", 0.2582, 0.25, 0.8457]]}}, "notes_on_the_results": {"notes": ["Started from a learned potential's guess instead, DFT relaxes the crystal into another form, which isn't clearly lower.", "Only some starts reach its moments, and DFT often gives such a metal moments that the real one lacks, so this one's may not be real."]}, "run_times": {"relaxation_and_ground_state": ["The learned potential PET-MAD, first guess at the structure, which DFT may not use (12 atoms): 12 s on 4 vCPUs (AMD EPYC).", "r²SCAN single point, 7 runs (12 atoms): from 20 s (168 k-points, light settings) to 47 s (40 k-points, spin-polarised) on 4 vCPUs (Intel Xeon), summing to 3.6 min.", "r²SCAN single point, 39 runs: from 14 s (12 atoms, 168 k-points, spin-polarised, light settings) to 5.5 min (24 atoms, 240 k-points, spin-polarised) on 16 vCPUs, summing to 43 min.", "r²SCAN relaxation, 6 runs: from 14 s (12 atoms, 144 k-points, 6 steps) to 2.0 min (24 atoms, 90 k-points, spin-polarised, 5 steps) on 16 vCPUs (Intel Xeon), summing to 6.7 min.", "r²SCAN relaxation (12 atoms, 60 k-points, 5 steps): 31 s on 4 vCPUs (Intel Xeon).", "r²SCAN single point with band energies (24 atoms, 240 k-points, bands at 157 k-points, spin-polarised): 2.6 min on 16 vCPUs (Intel Xeon).", "r²SCAN single point with density of states (24 atoms, 32 k-points, 256-point k-mesh for the density of states, spin-polarised): 2.0 min on 16 vCPUs (Intel Xeon).", "r²SCAN+SOC single point with density of states (24 atoms, 32 k-points, 256-point k-mesh for the density of states): 4.9 min on 16 vCPUs (Intel Xeon).", "Together these used 16 vCPU-hours."]}}